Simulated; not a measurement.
{"formula": "VB2", "space_group": "P6/mmm", "property": "a calculation that gave no result", "of": {"calculation": "a core-hole calculation", "settings": {"element": "B", "functional": "hse06"}}, "method": {"name": "a core-hole calculation in HSE06, for the crystal as relaxed in r²SCAN", "program": "dft"}, "structure": {"cell": {"a": 2.986, "c": 3.013}, "sites": [["V", "1a", 0, 0, 0], ["B", "2d", "1/3", "2/3", 0.5]], "relaxed_in": "r²SCAN", "starting_structure": "a measured one from the Crystallography Open Database"}, "ground_state": {"method": "r²SCAN", "program": "dft", "energy_above_hull_meV_per_atom": 0, "magnetic_order": "none"}, "notes_on_the_results": {"notes": ["The DFT code gave no binding energy, since with the hole the supercell's moments or occupations changed by more than it allows for a hole."]}, "run_times": {"this_calculation": ["HSE06 single point (3 atoms, 12×12×12 k-mesh): 33 s on 16 vCPUs (AMD EPYC).", "HSE06 ΔSCF core-level binding energy from a ground state and a spin-polarised core-hole run, with its final state rejected (81 atoms, 4×4×4 k-mesh): 2.4 h on 32 vCPUs (AMD EPYC).", "Together these used 76 vCPU-hours."]}}